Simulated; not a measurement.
{"material": "amorphous GaLaO₃ on monolayer WSe₂", "family": "amorphous insulators on monolayer channels", "design": {"channel": "WSe2", "host": "Ga", "guest": "La", "share": 0.5, "nitrogen": 0}, "what": "one periodic stack of amorphous GaLaO₃ and monolayer WSe₂, with two interfaces", "formula": "Ga25La25W12H8O79Se24", "method": "A stack is periodic, with one perfect trigonal prismatic sheet of 12 formula units between the two faces of a film of the insulator. The film was melted and quenched alone by the learned potential PET-MAD, with every mass set to 25 u, and four hydrogens on each face, which extra anions balance (two H₂O in an oxide). Restraints kept it within 21 Å, the anions apart, and each hydrogen on an anion near its face. That potential, with D3's dispersion, laid the sheet on the film and set the stack's height. Then r²SCAN+rVV10 relaxed its atoms for up to about eight steps at Γ, and r²SCAN at one other k-point lined up the sheet and the film's middle by the potentials at their atoms. The insulator's edges are medians over 6 cells of the glass alone, which PET-MAD quenched and r²SCAN relaxed. They are from PBE0 with 1/ε∞ of exact exchange, in one snapshot of PET-MAD's zero-point and 300 K vibrations. The sheet is cut from the 2H crystal, as r²SCAN+rVV10 relaxes that. Its edges are the free sheet's in HSE06, each moved as spin–orbit coupling moves r²SCAN's. The code is our DFT code, but for the crystal, the spin–orbit shifts and the glass's ε∞, which are VASP's.", "check_against_measurements": {"summary": "This method failed its check, against 20 barriers for holes by photoemission on MoS₂ and WS₂ of one or more layers. A change of insulator was 1.31 eV off (root mean square), where 0.5 was allowed and predicting no change gives 1.28. The values were 1.0 eV off, and the worst, one each of TiO₂ and ZnO, 2.5 eV. Three changes of channel on silica were 0.95 eV off, against 0.57. Six conduction edges by internal photoemission were from 0.4 eV too low to 1.4 eV too high. These figures are from before hydrogen was tethered to the anions in the melt. The channel's gap, which the barrier for electrons subtracts, is unchecked, as are the density, the permittivity and the bonds.", "properties": {}}, "caveats": ["The barriers rest on the dipoles of the film's faces, which the potential and the assumed amount of hydrogen set, and the standard errors leave that out. The potential feels no long-range field, and nothing keeps a film unpolarised. So a stack's barriers are for the film's middle, between faces whose own can differ by 2 eV. An insulator that is grown on a sheet may meet it quite differently, and its screening of the sheet's gap isn't included.", "A stack has a gap if r²SCAN gives it over 0.3 eV at its one k-point. The others are averaged in, and the mean is unsound if they are the majority.", "By our own rule, a cell is partly crystallised if its cations' strongest Bragg peak is over half a perfect crystal's. Glassy ones have 0.15 to 0.4 of it, and some lie between.", "The hybrid's gaps of these glasses can miss those of real films by about 2 eV either way. Silica's is 9.9 eV against a measured 8.9 (Afanas'ev and Stesmans, 2000).", "The quick quench leaves defects in some films, such as molecules of water, or silicon with under four anions."], "this_stack": {"electron_barrier_ev": 1.847, "hole_barrier_ev": 1.667, "r2scan_gap_at_one_k_point_ev": 2.271}, "mean_of_all_stacks": {"electron_barrier_ev": 1.962, "hole_barrier_ev": 1.552, "percent_with_a_gap": 100.0}, "partly_crystallised": false, "strongest_bragg_peak_of_the_cations": 0.185, "closest_pair_across_without_hydrogen": {"atoms": "Se–O", "angstrom": 3.02}, "hydrogens_on_no_anion": 0, "oxygens_with_two_or_more_hydrogens": 1, "quench_ps": 15.9, "structure_from_learned_potential": {"lattice_angstrom": [[11.424, 0.0, 0.0], [-5.712, 9.894, 0.0], [0.0, 0.0, 26.494]], "sites_fractional": [["W", 0.1552, 0.6717, 0.0621], ["Se", 0.8225, 0.3394, 0.9998], ["Se", 0.821, 0.3389, 0.1262], ["W", 0.3226, 0.0071, 0.0613], ["Se", 0.9887, 0.6719, 0.9998], ["Se", 0.9898, 0.6724, 0.1253], ["W", 0.1568, 0.1706, 0.062], ["Se", 0.8224, 0.8385, 0.9996], ["Se", 0.8222, 0.8376, 0.1257], ["W", 0.3225, 0.5067, 0.0612], ["Se", 0.9864, 0.171, 0.0025], ["Se", 0.9893, 0.1717, 0.1245], ["W", 0.4891, 0.8384, 0.0617], ["Se", 0.1538, 0.5045, 0.9994], ["Se", 0.156, 0.5052, 0.1248], ["W", 0.4897, 0.3392, 0.0613], ["Se", 0.1546, 0.0046, 0.9988], ["Se", 0.1576, 0.0061, 0.1248], ["W", 0.6553, 0.6722, 0.0623], ["Se", 0.3215, 0.3381, 0.9984], ["Se", 0.3229, 0.3405, 0.1231], ["W", 0.8197, 0.0022, 0.0629], ["Se", 0.49, 0.6728, 0.9987], ["Se", 0.4878, 0.6721, 0.1246], ["W", 0.6559, 0.173, 0.0625], ["Se", 0.322, 0.8384, 0.9991], ["Se", 0.3227, 0.8411, 0.1235], ["W", 0.8222, 0.5057, 0.0628], ["Se", 0.4906, 0.1728, 0.9988], ["Se", 0.4882, 0.1728, 0.1245], ["W", 0.9896, 0.8392, 0.0625], ["Se", 0.6573, 0.5065, 0.9994], ["Se", 0.6543, 0.505, 0.125], ["W", 0.9877, 0.3404, 0.0632], ["Se", 0.6564, 0.006, 0.9997], ["Se", 0.6541, 0.0046, 0.1249], ["Ga", 0.2359, 0.026, 0.5475], ["Ga", 0.9881, 0.0393, 0.615], ["O", 0.3431, 0.9791, 0.603], ["O", 0.4963, 0.9245, 0.4353], ["O", 0.4098, 0.3583, 0.4274], ["O", 0.2652, 0.675, 0.224], ["La", 0.7116, 0.8667, 0.6923], ["O", 0.5974, 0.0995, 0.8244], ["Ga", 0.4691, 0.1356, 0.8036], ["Ga", 0.387, 0.4687, 0.3791], ["La", 0.7511, 0.6937, 0.5535], ["O", 0.3779, 0.972, 0.2698], ["O", 0.3394, 0.0851, 0.3788], ["Ga", 0.4702, 0.5585, 0.6473], ["O", 0.093, 0.8124, 0.2672], ["O", 0.8454, 0.3345, 0.6508], ["O", 0.8747, 0.3124, 0.7775], ["La", 0.8804, 0.1537, 0.8324], ["O", 0.9848, 0.587, 0.4583], ["O", 0.3655, 0.2166, 0.5726], ["O", 0.0632, 0.2181, 0.8903], ["O", 0.0848, 0.5281, 0.5444], ["O", 0.0891, 0.5747, 0.723], ["O", 0.602, 0.3768, 0.2817], ["O", 0.7515, 0.9267, 0.8709], ["O", 0.1237, 0.0995, 0.5125], ["O", 0.8228, 0.9256, 0.5854], ["O", 0.8514, 0.3705, 0.3798], ["O", 0.6744, 0.0802, 0.2431], ["La", 0.2388, 0.3172, 0.5584], ["La", 0.2214, 0.0598, 0.2954], ["O", 0.8686, 0.3128, 0.4948], ["O", 0.4017, 0.0329, 0.7416], ["O", 0.6168, 0.7254, 0.7651], ["La", 0.1607, 0.4666, 0.2758], ["La", 0.892, 0.9994, 0.4945], ["La", 0.7617, 0.1484, 0.5862], ["Ga", 0.5439, 0.9974, 0.2907], ["O", 0.1518, 0.8459, 0.6924], ["La", 0.3804, 0.8599, 0.6794], ["La", 0.7613, 0.4901, 0.6477], ["La", 0.0864, 0.4634, 0.6391], ["O", 0.6049, 0.1303, 0.3399], ["La", 0.0652, 0.4082, 0.4416], ["O", 0.4415, 0.4717, 0.8167], ["O", 0.9044, 0.6622, 0.3608], ["Ga", 0.5537, 0.8667, 0.4923], ["O", 0.6326, 0.0187, 0.6604], ["O", 0.6962, 0.0317, 0.5084], ["O", 0.3004, 0.0978, 0.8223], ["O", 0.2461, 0.1588, 0.7256], ["O", 0.2451, 0.4348, 0.4863], ["O", 0.9587, 0.0332, 0.6835], ["Ga", 0.1068, 0.8175, 0.6239], ["La", 0.2468, 0.2754, 0.837], ["O", 0.475, 0.7113, 0.6741], ["O", 0.0693, 0.0423, 0.3567], ["Ga", 0.913, 0.4806, 0.5199], ["O", 0.6159, 0.2239, 0.5708], ["O", 0.5363, 0.2555, 0.668], ["O", 0.4972, 0.8188, 0.3115], ["La", 0.6601, 0.5586, 0.7865], ["O", 0.7178, 0.7999, 0.2663], ["O", 0.0796, 0.8317, 0.7844], ["O", 0.5045, 0.5073, 0.5318], ["Ga", 0.4548, 0.3993, 0.2709], ["O", 0.2058, 0.7127, 0.6186], ["Ga", 0.4245, 0.5782, 0.4924], ["O", 0.7886, 0.9399, 0.4092], ["Ga", 0.8547, 0.5205, 0.4055], ["Ga", 0.228, 0.7087, 0.5493], ["La", 0.7861, 0.3018, 0.2826], ["O", 0.9826, 0.2885, 0.2445], ["O", 0.5535, 0.3045, 0.7697], ["O", 0.927, 0.8103, 0.4714], ["La", 0.724, 0.1371, 0.4163], ["La", 0.5571, 0.3282, 0.504], ["O", 0.0341, 0.0003, 0.2374], ["La", 0.3622, 0.5658, 0.7544], ["La", 0.559, 0.8781, 0.8148], ["O", 0.0143, 0.2086, 0.5934], ["O", 0.3243, 0.2474, 0.2349], ["O", 0.172, 0.4331, 0.8074], ["O", 0.4696, 0.4555, 0.7054], ["O", 0.0439, 0.141, 0.79], ["O", 0.7289, 0.0152, 0.7594], ["O", 0.2228, 0.8338, 0.4278], ["O", 0.8551, 0.1321, 0.3278], ["La", 0.6923, 0.1886, 0.7241], ["O", 0.8557, 0.7517, 0.8336], ["O", 0.6934, 0.4923, 0.4301], ["O", 0.6463, 0.6213, 0.6301], ["O", 0.1046, 0.9739, 0.6005], ["O", 0.336, 0.0813, 0.4876], ["Ga", 0.0709, 0.7798, 0.4671], ["Ga", 0.4323, 0.279, 0.7159], ["O", 0.3477, 0.3226, 0.3299], ["La", 0.2113, 0.1561, 0.4286], ["Ga", 0.0105, 0.6629, 0.3098], ["O", 0.1556, 0.8193, 0.5313], ["O", 0.5666, 0.1919, 0.4396], ["O", 0.2992, 0.474, 0.622], ["Ga", 0.2482, 0.7987, 0.2627], ["O", 0.1911, 0.6884, 0.3211], ["O", 0.4234, 0.54, 0.253], ["O", 0.386, 0.7749, 0.7635], ["Ga", 0.2212, 0.9887, 0.7587], ["Ga", 0.0496, 0.4208, 0.7605], ["O", 0.1083, 0.341, 0.7087], ["O", 0.7749, 0.4979, 0.5445], ["O", 0.5524, 0.5911, 0.3432], ["Ga", 0.9304, 0.0681, 0.3706], ["La", 0.3441, 0.7361, 0.3847], ["O", 0.6521, 0.7749, 0.4922], ["Ga", 0.542, 0.6912, 0.2894], ["Ga", 0.0834, 0.1705, 0.7228], ["Ga", 0.0282, 0.7017, 0.7342], ["O", 0.9318, 0.6823, 0.6167], ["La", 0.5437, 0.3029, 0.3672], ["Ga", 0.3893, 0.0143, 0.4347], ["O", 0.9696, 0.5096, 0.2759], ["O", 0.8417, 0.5985, 0.7274], ["O", 0.4605, 0.6307, 0.4259], ["Ga", 0.4646, 0.158, 0.6098], ["La", 0.8658, 0.0597, 0.2426], ["O", 0.3876, 0.7253, 0.5192], ["O", 0.2309, 0.4839, 0.3677], ["O", 0.9989, 0.1844, 0.4295], ["La", 0.7139, 0.71, 0.4081], ["H", 0.0214, 0.9104, 0.2325], ["H", 0.3394, 0.7083, 0.2005], ["H", 0.3393, 0.2423, 0.1994], ["H", 0.7554, 0.7444, 0.2564], ["H", 0.9491, 0.795, 0.8175], ["H", 0.8376, 0.8227, 0.8443], ["H", 0.0533, 0.2164, 0.9265], ["H", 0.766, 0.9124, 0.9057]]}, "structure_after_r2scan": {"lattice_angstrom": [[11.424, 0.0, 0.0], [-5.712, 9.894, 0.0], [0.0, 0.0, 26.494]], "sites_fractional": [["W", 0.1149, 0.666, 0.0603], ["Se", 0.7826, 0.3338, 0.9979], ["Se", 0.7812, 0.3328, 0.1244], ["W", 0.2813, 0.0002, 0.0589], ["Se", 0.948, 0.6661, 0.9976], ["Se", 0.9495, 0.6672, 0.124], ["W", 0.1156, 0.1658, 0.0602], ["Se", 0.7818, 0.8327, 0.9981], ["Se", 0.7826, 0.8324, 0.124], ["W", 0.281, 0.4995, 0.0603], ["Se", 0.9451, 0.1647, 0.9992], ["Se", 0.9484, 0.1655, 0.1235], ["W", 0.4483, 0.8338, 0.0598], ["Se", 0.1138, 0.4985, 0.9974], ["Se", 0.1152, 0.5, 0.1239], ["W", 0.4487, 0.334, 0.0605], ["Se", 0.1143, 0.0002, 0.9962], ["Se", 0.1176, 0.0005, 0.1231], ["W", 0.6153, 0.6658, 0.0607], ["Se", 0.2821, 0.3332, 0.9972], ["Se", 0.2809, 0.3335, 0.1233], ["W", 0.7789, 0.9978, 0.0612], ["Se", 0.4488, 0.6662, 0.9973], ["Se", 0.4483, 0.6669, 0.1229], ["W", 0.6161, 0.1661, 0.0605], ["Se", 0.2808, 0.8321, 0.9965], ["Se", 0.2814, 0.8353, 0.1223], ["W", 0.7817, 0.4999, 0.0611], ["Se", 0.4503, 0.1681, 0.997], ["Se", 0.448, 0.1651, 0.1225], ["W", 0.9502, 0.834, 0.0605], ["Se", 0.6158, 0.5001, 0.9976], ["Se", 0.6144, 0.4993, 0.1242], ["W", 0.948, 0.3337, 0.0614], ["Se", 0.6153, 0.9999, 0.9969], ["Se", 0.6125, 0.9983, 0.124], ["Ga", 0.2456, 0.0261, 0.548], ["Ga", 0.9978, 0.0391, 0.6162], ["O", 0.3505, 0.978, 0.6043], ["O", 0.5068, 0.9275, 0.4357], ["O", 0.4212, 0.363, 0.4258], ["O", 0.2716, 0.6825, 0.2199], ["La", 0.7189, 0.8647, 0.6949], ["O", 0.6063, 0.0997, 0.8285], ["Ga", 0.4796, 0.1354, 0.8051], ["Ga", 0.3964, 0.4723, 0.3782], ["La", 0.7611, 0.6938, 0.5551], ["O", 0.3884, 0.9772, 0.2688], ["O", 0.3497, 0.0892, 0.3782], ["Ga", 0.4796, 0.5557, 0.6482], ["O", 0.1031, 0.8184, 0.2664], ["O", 0.8553, 0.3324, 0.6514], ["O", 0.8848, 0.3096, 0.7782], ["La", 0.8856, 0.1511, 0.8337], ["O", 0.9975, 0.5895, 0.458], ["O", 0.3767, 0.2166, 0.5729], ["O", 0.0692, 0.2267, 0.895], ["O", 0.0927, 0.5268, 0.5445], ["O", 0.0975, 0.5721, 0.7235], ["O", 0.6172, 0.3847, 0.2818], ["O", 0.7591, 0.9217, 0.8696], ["O", 0.1333, 0.099, 0.5126], ["O", 0.8336, 0.9265, 0.5856], ["O", 0.8608, 0.3741, 0.3781], ["O", 0.6852, 0.0839, 0.2418], ["La", 0.2494, 0.3166, 0.5587], ["La", 0.2373, 0.07, 0.2952], ["O", 0.8742, 0.3155, 0.4915], ["O", 0.4141, 0.0317, 0.7432], ["O", 0.6231, 0.7216, 0.7673], ["La", 0.1709, 0.475, 0.2761], ["La", 0.9028, 0.9991, 0.4948], ["La", 0.771, 0.1448, 0.5879], ["Ga", 0.5545, 0.0026, 0.2899], ["O", 0.162, 0.8462, 0.6939], ["La", 0.3898, 0.8579, 0.6799], ["La", 0.772, 0.4897, 0.649], ["La", 0.096, 0.46, 0.6401], ["O", 0.6139, 0.1339, 0.3393], ["La", 0.0775, 0.4122, 0.4417], ["O", 0.4474, 0.4625, 0.8174], ["O", 0.9149, 0.6662, 0.3611], ["Ga", 0.563, 0.8672, 0.4924], ["O", 0.6418, 0.0166, 0.6609], ["O", 0.7069, 0.0314, 0.5085], ["O", 0.3099, 0.0973, 0.8226], ["O", 0.2559, 0.1562, 0.726], ["O", 0.2556, 0.4343, 0.4861], ["O", 0.9667, 0.0327, 0.6847], ["Ga", 0.118, 0.8193, 0.6251], ["La", 0.2521, 0.2719, 0.8387], ["O", 0.4829, 0.7083, 0.6745], ["O", 0.0832, 0.0513, 0.3558], ["Ga", 0.9221, 0.4812, 0.5194], ["O", 0.625, 0.2198, 0.5712], ["O", 0.5463, 0.2557, 0.6685], ["O", 0.5037, 0.8211, 0.3096], ["La", 0.6684, 0.5553, 0.7882], ["O", 0.7282, 0.8042, 0.2653], ["O", 0.0907, 0.8298, 0.7859], ["O", 0.5139, 0.5062, 0.5312], ["Ga", 0.4691, 0.4061, 0.2703], ["O", 0.214, 0.7108, 0.6193], ["Ga", 0.4345, 0.5789, 0.4923], ["O", 0.7986, 0.939, 0.4094], ["Ga", 0.8675, 0.5243, 0.4054], ["Ga", 0.236, 0.7075, 0.55], ["La", 0.7968, 0.3075, 0.2837], ["O", 0.9954, 0.2937, 0.2458], ["O", 0.5657, 0.3026, 0.77], ["O", 0.935, 0.8081, 0.4724], ["La", 0.7355, 0.1419, 0.4174], ["La", 0.5692, 0.3287, 0.505], ["O", 0.0465, 0.0065, 0.2372], ["La", 0.3716, 0.5637, 0.7553], ["La", 0.5635, 0.8767, 0.8172], ["O", 0.0249, 0.2089, 0.5944], ["O", 0.3547, 0.2542, 0.2304], ["O", 0.1821, 0.4338, 0.8087], ["O", 0.4794, 0.4539, 0.7067], ["O", 0.0504, 0.1377, 0.7912], ["O", 0.7338, 0.0129, 0.761], ["O", 0.2337, 0.8367, 0.4275], ["O", 0.8608, 0.1297, 0.329], ["La", 0.7006, 0.1867, 0.7247], ["O", 0.8647, 0.7499, 0.8355], ["O", 0.7053, 0.4929, 0.4305], ["O", 0.6558, 0.6193, 0.6312], ["O", 0.1157, 0.9759, 0.6018], ["O", 0.3453, 0.0828, 0.4877], ["Ga", 0.0822, 0.782, 0.4673], ["Ga", 0.4424, 0.2777, 0.717], ["O", 0.3573, 0.3267, 0.3277], ["La", 0.2236, 0.1616, 0.4287], ["Ga", 0.0197, 0.669, 0.3091], ["O", 0.1659, 0.8199, 0.5316], ["O", 0.575, 0.1938, 0.4393], ["O", 0.3086, 0.4701, 0.623], ["Ga", 0.2576, 0.8035, 0.2623], ["O", 0.2007, 0.6937, 0.3207], ["O", 0.4349, 0.5456, 0.2521], ["O", 0.3956, 0.7735, 0.764], ["Ga", 0.2318, 0.9861, 0.7591], ["Ga", 0.0595, 0.419, 0.7615], ["O", 0.1221, 0.3407, 0.7105], ["O", 0.785, 0.4978, 0.5455], ["O", 0.563, 0.5939, 0.343], ["Ga", 0.9406, 0.0694, 0.3718], ["La", 0.3557, 0.7414, 0.3845], ["O", 0.6588, 0.7727, 0.493], ["Ga", 0.5537, 0.6953, 0.2896], ["Ga", 0.0938, 0.1686, 0.7242], ["Ga", 0.0381, 0.7002, 0.7355], ["O", 0.942, 0.6852, 0.6178], ["La", 0.5555, 0.3086, 0.3673], ["Ga", 0.3992, 0.0174, 0.4345], ["O", 0.9792, 0.5169, 0.2739], ["O", 0.8511, 0.5965, 0.7289], ["O", 0.4684, 0.6327, 0.4256], ["Ga", 0.4744, 0.157, 0.6105], ["La", 0.8773, 0.0632, 0.2464], ["O", 0.3962, 0.7253, 0.5192], ["O", 0.2408, 0.4878, 0.3672], ["O", 0.0076, 0.187, 0.4297], ["La", 0.7212, 0.7082, 0.4106], ["H", 0.0365, 0.9165, 0.2353], ["H", 0.3628, 0.7113, 0.2092], ["H", 0.4029, 0.2387, 0.2038], ["H", 0.7707, 0.7513, 0.2581], ["H", 0.9575, 0.7921, 0.8192], ["H", 0.8436, 0.8212, 0.8427], ["H", 0.0831, 0.2955, 0.9192], ["H", 0.7831, 0.9071, 0.903]]}, "definitions": "The barrier for holes is the channel's valence edge less the insulator's, and that for electrons is the insulator's conduction edge less the channel's. By our own rule, the glass's valence edge passes over one filled level for every 20 anions, which in oxides usually puts it 0.2 to 0.7 eV under the highest, and with nitrogen can put it further. Its conduction edge passes over up to as many empty levels that are spread over fewer than ten atoms.", "run_times": ["r²SCAN and HSE06 on the channel in our DFT code, 2 runs (3 to 12 atoms): 24 to 45 s each on 16 vCPUs (AMD EPYC, Intel Xeon).", "melt, quench and vibrations of the glass with PET-MAD, 6 runs (105 atoms): 1,977 to 2,139 s each on 4 vCPUs (AMD EPYC).", "r²SCAN relaxation of the glass in our DFT code, 6 runs (105 atoms): 121 to 1,697 s each on 16 vCPUs (AMD EPYC).", "levels of the glass in our DFT code, once with HSE06 and twice with dielectric-dependent PBE0, 6 runs (105 atoms): 342 to 593 s each on 16 vCPUs (AMD EPYC, Intel Xeon).", "melt and quench of the film with PET-MAD, 16 runs (137 atoms): 2,317 to 4,117 s each on 4 vCPUs (AMD EPYC).", "relaxation of the sheet on the film with PET-MAD and D3, 16 runs (173 atoms): 213 to 679 s each on 4 vCPUs (AMD EPYC, Intel Xeon).", "r²SCAN+rVV10 relaxation of the stack in our DFT code, 16 runs (173 atoms): 102 to 231 s each on 16 vCPUs (AMD EPYC, Intel Xeon)."]}